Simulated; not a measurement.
{"formula": "NaUI4Br2", "space_group": "C2", "property": "Bader charges", "method": {"name": "r²SCAN+U (U = 1 eV on uranium), with Bader's analysis of the density", "program": "our DFT code", "known_error": "In our tests on over 100 crystals, our DFT code's and VASP's mean charges of an element differed by 0.01 e in the median, and by about 0.3 e at most, in perchlorates, where our DFT code's match a calculation with all the electrons."}, "notes": ["A Bader charge is not an oxidation state: in a salt it's usually smaller, and in an alloy it also counts how the atoms share the space.", "Our own script averages the atoms' charges, and gives any maximum of the density on a bond between two like atoms of a non-metal or metalloid to those atoms.", "The values leave out spin–orbit coupling.", "The remaining notes are on the crystal's structure and ground state.", "The ground state's moments on uranium are the spins alone, without the orbital moments that spin–orbit coupling brings. The real moments on uranium, and their order, may be quite different, or they may vanish.", "In our tests on UO₂, CeO₂ and CeF₃, the gap in r²SCAN+U was about 1 to 3 eV too narrow (against the measured gaps in Chen and Kaltsoyannis, J. Phys. Chem. C 126, 11426, 2022; Lukens et al., Chemical Science, 2023; and Itoh et al., Journal of Luminescence, 2009).", "With spin–orbit coupling a gap in r²SCAN+U is usually too narrow, so it needn't be nearer the real one than the gap without.", "r²SCAN+U can choose the wrong magnetic order, or give one to a crystal that really has none."], "structure": {"cell": {"a": 7.607, "b": 12.643, "c": 7.529, "beta": 111.85}, "sites": [["Na", "2a", 0, 0, 0], ["U", "2b", 0, 0.1951, 0.5], ["I", "4c", 0.2371, 0.1919, 0.2695], ["I", "4c", 0.2462, 0.0294, 0.7443], ["Br", "4c", 0.2245, 0.3444, 0.7293]], "relaxed_in": "r²SCAN+U (U = 1 eV on uranium)", "starting_structure": "a calculated one, made by putting other elements into a structure from the Materials Project or the Crystallography Open Database and relaxing it with the learned potential PET-OMat"}, "values": {"mean_charges_e": {"Na": 0.88, "U": 2.12, "I": -0.47, "Br": -0.57}, "mean_basin_volumes_Å3": {"Na": 10.5, "U": 20.0, "I": 52.6, "Br": 43.6}}, "ground_state": {"method": "r²SCAN+U", "program": "our DFT code", "energy_above_hull_meV_per_atom": 46, "magnetic_order": "antiferromagnetic"}, "notes_on_the_results": {"notes": ["The basins leave out 2% of the cell, where the density is under 0.001 electrons per bohr³."]}, "run_times": {"this_property": ["Our DFT code, r²SCAN+U single point with Bader charges (16 atoms, 75 k-points, spin-polarised): 71 s on 16 vCPUs (Intel Xeon)."]}}